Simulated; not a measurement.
{"formula": "LaCo2Zn9", "space_group": "I4_1/amd", "property": "magnetic ground state among collinear orders", "method": {"name": "r²SCAN", "program": "dft", "known_error": "On metals of V to Ni other than oxides and halides in our tests, it told rightly whether a magnet has a net moment or is an antiferromagnet in 82 of 96, made strong magnets' net moments 14% too large on average, and gave moments to 13 of 22 that have no magnetic order. Its competing phases and elements may have used any of our builds. Put on one zero, their energies agreed within 0.13 meV per atom in nine of ten, but about one magnetic run in fifty ended in another state."}, "notes": ["The moments are spins alone, and a site's is that within a sphere whose radius is about 0.4 of its atom's shortest bond.", "r²SCAN puts the magnetic metals Cr, Fe and Co too low in energy beside many of their compounds, so one that has been made can seem unstable, most of all where that element is among its competing phases.", "Plain r²SCAN's moments in the antiferromagnetic metals that we tested were about right where the measured ones are large, but 1 to 2 μB too high where those are about 2 μB or less. Plain r²SCAN also gives moments, small or large, to many metals that have no magnetic order."], "caution": "Some of these results are doubtful; see the notes after them.", "structure": {"origin_choice": 2, "cell": {"a": 10.426, "c": 6.72}, "sites": [["La", "4a", 0, 0.75, 0.125], ["Co", "8d", 0, 0, 0.5], ["Zn", "4b", 0, 0.25, 0.375], ["Zn", "32i", 0.1227, 0.0444, 0.1904]], "relaxed_in": "r²SCAN", "starting_structure": "a calculated one from the Alexandria database"}, "values": {"magnetic_order": "antiferromagnetic", "kind_of_order_is_decided_in_this_method": true, "net_moment_μB_per_formula_unit": 0.0, "site_moments_μB": {"Co": [1.57, -1.57]}, "list_of_orders": [{"order": "the ground state's order (spins opposed in all of the Co–Co pairs at 4.06 Å and none at 5.22 Å)", "energy_meV_per_magnetic_atom": -36}, {"order": "spins opposed in 3/4 of the Co–Co pairs at 4.06 Å and 1/4 at 5.22 Å", "energy_meV_per_magnetic_atom": -22}, {"order": "spins opposed in half of the Co–Co pairs at 4.06 Å and half at 5.22 Å", "energy_meV_per_magnetic_atom": -19.8}, {"order": "spins opposed in half of the Co–Co pairs at 4.06 Å and all at 5.22 Å", "energy_meV_per_magnetic_atom": -19.1}, {"order": "parallel spins", "energy_meV_per_magnetic_atom": 0}]}, "ground_state": {"method": "r²SCAN", "program": "dft", "energy_above_hull_meV_per_atom": 42}, "notes_on_the_results": {"notes": ["By their coarse meshes of k-points, the list's energies can be several meV off.", "Spins are opposed in all of the Co–Co pairs at 4.05 Å and in none at 5.21 Å. The spins form alternating (100) layers, 2.6 Å apart.", "This is the lowest state found from 11 collinear starts. The list's distances and energies, per Co, are from rougher runs with fewer k-points, on the structure relaxed from parallel spins. With the two compared states relaxed and with the full k-points, this state lies 37 meV per Co below parallel spins. The list leaves out further states, from −10.6 up."]}}